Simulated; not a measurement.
{"formula": "Cu2Mn3O8", "space_group": "C2/m", "property": "altermagnetism and spin splitting", "method": {"name": "r²SCAN+U (U = 1.7 eV on Mn)", "program": "dft", "known_error": "Its classing of a given order agreed with a second analysis for all 137 antiferromagnets in our tests, so it is as sure as the calculated order and structure."}, "notes": ["These values belong to the calculated collinear order, which may well not be the real one, and another order would have others.", "The remaining notes are on the crystal's structure and ground state.", "r²SCAN binds monovalent Cu in oxides too weakly against divalent Cu and the metal, by about 0.1 eV for each Cu atom in our test against measurement. So it makes Cu₂O unstable against CuO and Cu, though the real one is stable.", "r²SCAN+U can choose the wrong magnetic order, or give one to a crystal that really has none."], "caution": "The crystal's structure or ground state is in some doubt; see the notes after the results.", "structure": {"cell": {"a": 9.599, "b": 5.636, "c": 4.934, "beta": 100.83}, "sites": [["Cu", "4i", 0.2825, 0, 0.9331], ["Mn", "2a", 0, 0, 0], ["Mn", "4h", 0, 0.258, 0.5], ["O", "4i", 0.1006, 0, 0.362], ["O", "4i", 0.3973, 0, 0.6155], ["O", "8j", 0.1193, 0.2283, 0.8639]], "relaxed_in": "r²SCAN+U (U = 1.7 eV on Mn)", "starting_structure": "a measured one from the Crystallography Open Database"}, "values": {"is_altermagnet": false, "largest_spin_moment_within_a_sphere_μB": 2.62}, "ground_state": {"method": "r²SCAN+U", "program": "dft", "energy_above_hull_meV_per_atom": 12, "magnetic_order": "antiferromagnetic", "kind_of_order_is_decided_in_this_method": false}, "notes_on_the_results": {"notes": ["In the calculated order, spins are parallel out to 2.91 Å, and opposed in all of the Cu–Cu pairs at 2.99 Å and in half of the Cu–Mn2 pairs at 3.44 Å. An element's sites are numbered as they come in the structure. The real crystal's pattern can be another.", "It isn't an altermagnet, since a translation takes one spin's atoms to the other's, which makes the two spins' bands the same at every k-point. None of the orders that were searched is one.", "The remaining notes are on the crystal's structure and ground state.", "The magnetic order is undecided, since the states that were compared may fill their orbitals differently.", "The crystal has moments on Cu, which has no U, and in our tests on such compounds the gap in r²SCAN+U was typically a third of HSE06's."]}}